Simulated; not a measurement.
{"formula": "MgSe", "space_group": "Fm-3m", "property": "infrared spectrum", "method": {"name": "r²SCAN, from the harmonic vibrations at Γ and the Born charges", "program": "dft", "known_error": "In our tests of r²SCAN on 200 measured infrared and Raman lines of 41 crystals, half of the frequencies were within 1.6% and nine in ten within 7%, soft ones worst, but no intensity was compared with a measurement."}, "notes": ["By symmetry, the optical modes are T1u, seen in infrared spectra alone.", "The lines are at their harmonic, transverse frequencies. Stability away from Γ wasn't calculated. Intensities are areas, averaged over directions and for a mole of the formula as it's written. A relative one has the largest as 100. Only the main shares of the kinetic energy are given.", "The remaining notes are on the crystal's structure and ground state.", "A real form can lie above another if it is made at high pressure or temperature. DFT can also misrank two forms, as r²SCAN puts rutile above anatase, and hcp Co above bcc.", "The gap in r²SCAN is typically 20 to 30% too narrow, by our tests."], "structure": {"cell": {"a": 5.473}, "sites": [["Mg", "4a", 0, 0, 0], ["Se", "4b", 0.5, 0.5, 0.5]], "relaxed_in": "r²SCAN", "starting_structure": "a measured one from the Crystallography Open Database"}, "values": {"infrared_active_lines": 1, "strongest_line_cm-1": 182, "its_intensity_km_per_mol": 921, "total_intensity_km_per_mol": 921, "highest_polar_longitudinal_frequency_cm-1": 314, "lines": [{"frequency_cm-1": 182, "symmetry": "T1u", "relative_intensity": 100, "raman_active": false, "kinetic_energy": "Mg 76%, Se 24%"}]}, "ground_state": {"method": "r²SCAN", "program": "dft", "energy_above_hull_meV_per_atom": 11, "magnetic_order": "none"}, "notes_on_the_results": {"notes": ["The Born charges, as means over directions and each element's atoms, are 2.42 for Mg and −2.42 for Se. A flat surface's strongest phonon polariton, at which the permittivity is −1, lies at 299 cm⁻¹.", "The remaining notes are on the crystal's structure and ground state.", "The crystal lies 11 meV per atom above another structure of this formula, one from the Materials Project in space group P6_3mc."]}, "run_times": {"this_property": ["r²SCAN DFPT Γ-point phonons, permittivity and Born charges with their ground state (2 atoms, 6×6×6 k-mesh, 6×6×6 k-mesh for the field's response in a reduced basis): 24 s on 4 vCPUs (Intel Xeon 6975P-C)."]}}